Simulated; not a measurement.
{"formula": "MnCoRuZn", "space_group": "F-43m", "property": "magnetocrystalline anisotropy and orbital moments", "method": {"name": "r²SCAN with spin–orbit coupling, in the projected form, by second variation, summed by tetrahedra", "program": "dft", "known_error": "On 20 ferromagnetic metals in our tests, given their measured structures and orders, it had the measured easy direction for 16 and the anisotropy constant within a factor of two for 10, but another order can reverse its sign. r²SCAN has no unique form for spins that can tilt. On 60 random magnets with small cells, in the DFT code but with smearing, older PAW data and coarser k-meshes, the spin–orbit part in its multicollinear form, which we trust less, differed from the projected form's by a median of 21%, and had the other sign for 6. In the projected form, second variation came within 10% of self-consistent runs for 56 of the 58 of those that had both."}, "notes": ["The anisotropy is for 0 K, and includes the dipolar energy. We haven't tested the orbital moments against measurements.", "The remaining notes are on the crystal's structure and ground state.", "r²SCAN puts the magnetic metals Cr, Fe and Co too low in energy beside many of their compounds, so one that has been made can seem unstable, most of all where that element is among its competing phases.", "r²SCAN can give a metal moments that are too large, or that the real one lacks, and can choose the wrong order."], "caution": "The crystal's structure or ground state is in some doubt; see the notes after the results.", "values": {"anisotropy_constant_MJ_per_m3": -1.12, "anisotropy_energy_meV_per_magnetic_atom": -0.18, "easy_plane_at_right_angles_to": "[1 −1 1]", "direction_is_clear_of_the_k_point_error": true, "orbital_moments_μB": {"spins along [1 −1 1]": {"Mn": 0.02, "Co": 0.065, "Ru": 0.036}, "spins along [110]": {"Mn": 0.023, "Co": 0.081, "Ru": 0.018}}}, "structure": {"cell": {"a": 5.866}, "sites": [["Mn", "4a", 0, 0, 0], ["Co", "4c", 0.25, 0.25, 0.25], ["Ru", "4d", 0.75, 0.75, 0.75], ["Zn", "4b", 0.5, 0.5, 0.5]], "relaxed_in": "r²SCAN", "starting_structure": "a calculated one from the Open Quantum Materials Database"}, "ground_state": {"method": "r²SCAN", "program": "dft", "energy_above_hull_meV_per_atom": 137, "magnetic_order": "antiferromagnetic"}, "notes_on_the_results": {"notes": ["In the calculated order, spins are opposed in 1/4 of the Co–Mn pairs at 2.54 Å. The real crystal's pattern can be another.", "Spin–orbit coupling is added to the collinear state by second variation. In r²SCAN the spin moments within atomic spheres are Mn ±3.19, Co ±1.64, Ru ±0.21 μB. The magnetic atoms are taken to be those of Mn and Co.", "The spins lie in the plane at right angles to [1 −1 1]. Along [1 −1 1] they cost 0.176 meV per magnetic atom more, so K = −1.12 MJ/m³, to within about 0.25 from the k-points and how they are summed. The order has less symmetry than the crystal, and this is for the domain whose spins are reversed by the shortest step along [101] and kept by that along [011].", "In meV per magnetic atom, the energy along [110] less that along [1 −1 1] is made of −0.172 from spin–orbit coupling in second variation with smearing, +0.079 from removing the smearing and −0.083 from the dipolar fields between the atoms (without a sample's shape). Half the change in each element's spin–orbit energy is Mn +0.020, Co +0.116, Ru −0.295, Zn +0.004. That splits what two elements cause together equally between them, and would add up to the first part if second order were exact.", "Orbital moments are means over a site's atoms, projected on orthogonalised (Löwdin) atomic orbitals, in second variation, and positive where parallel to the atom's spin.", "The dipolar part is summed over the spin density of the run without spin–orbit coupling. It leaves out each atom's field on itself, taking an atom to be all the points that lie nearest to it.", "In its projected form, r²SCAN sees the spin density only along the direction that is being tested, so a tilt of the spins away from that direction has no exchange field.", "The finest k-mesh has 10,584 points. The directions' energies are summed on it by tetrahedra, which have no smearing but converge more slowly with the k-mesh. The density, the spin and orbital moments and the elements' shares have a Gaussian smearing of 0.1 eV. The PAW data and the cutoff, of 561 eV, are the defaults of the DFT code.", "The remaining notes are on the crystal's structure and ground state.", "In its magnetic order, a distortion strains the crystal by up to 0.9% and shifts atoms by up to 0.03 Å, which is averaged out in the structure that is given."]}, "run_times": {"this_property": ["r²SCAN single point (8 atoms, 392 k-points, spin-polarised): 39 s on 4 vCPUs (Intel Xeon).", "NumPy and SciPy, dipolar sum over the spin density: 5 s on 4 vCPUs (Intel Xeon).", "r²SCAN single point with force-theorem magnetic anisotropy, continued from the converged state, 3 runs (8 atoms, 392 k-points, spin-polarised): from 2.3 min to 20 min (10,584-point k-mesh for the non-self-consistent bands) on 4 vCPUs (Intel Xeon), summing to 30 min.", "Together these used 2.1 vCPU-hours."]}}